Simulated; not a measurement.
{"formula": "RbAuF6", "space_group": "R-3m", "property": "effective masses", "method": {"name": "r²SCAN without spin–orbit coupling or phonons, as the bare bands' conductivity masses, averaged over each edge's carriers at 300 K", "program": "The DFT code and BoltzTraP2 26.3.1"}, "notes": ["A carrier's mass is the harmonic mean over directions.", "The distance to the next band is the least at one k-point, among the states within 0.1 eV of the edge.", "Spin–orbit coupling on its heavy atoms can change the masses markedly.", "Coordinates of k are in the reciprocal axes of the conventional cell.", "The remaining notes are on the crystal's structure and ground state.", "In our tests on compounds of Rh, Ir, Pd, Pt or Au with oxygen or a halogen, the gap in r²SCAN was typically 30 to 50% narrower than HSE06's, which may itself be too wide."], "caution": "Some of these results are doubtful; see the notes after them.", "values": {"electron_mass_mₑ": 4.9, "electron_masses_by_direction_mₑ": {"in the ab plane": 5.7, "along c": 3.8}, "electron_density_of_states_mass_mₑ": 18, "effective_density_of_conduction_states_at_300_K_per_cm3": 1.9e+21, "conduction_bottom_at": "zone-boundary point k = (0.5, 0.5, 0)", "distance_to_the_next_conduction_band_eV": 0.0, "hole_mass_mₑ": 5.5, "hole_masses_by_direction_mₑ": {"in the ab plane": 4.5, "along c": 10}, "hole_density_of_states_mass_mₑ": 10, "effective_density_of_valence_states_at_300_K_per_cm3": 8.4e+20, "valence_top_at": "zone-boundary point k = (0.5, 0.5, 0)", "distance_to_the_next_valence_band_eV": 0.05}, "structure": {"cell": {"a": 7.774, "c": 7.549}, "sites": [["Rb", "3a", 0, 0, 0], ["Au", "3b", 0, 0, 0.5], ["F", "18h", 0.1137, 0.8863, 0.6512]], "relaxed_in": "r²SCAN", "starting_structure": "a calculated one from the Alexandria database"}, "ground_state": {"method": "r²SCAN", "program": "dft", "energy_above_hull_meV_per_atom": 6, "magnetic_order": "none"}, "notes_on_the_results": {"notes": ["The remaining notes are on the crystal's structure and ground state.", "The crystal lies 6 meV per atom above another structure of this formula, one from our own calculations in space group R-3."], "on_the_method": {"known_error": "We have no test on bands as narrow as its electrons' and holes', whose masses depend strongly on the functional, and whose real carriers often hop as small polarons."}}, "run_times": {"this_property": ["r²SCAN single point with band energies, 2 runs (8 atoms, 108 k-points): 5 s (bands at 60 k-points) and 5 s (bands at 1 k-point) on 4 vCPUs (AMD EPYC).", "r²SCAN single point with band energies, 4 runs (8 atoms, 108 k-points): from 4 s (bands at 320 k-points) to 8 s (bands at 262 k-points) on 16 vCPUs, summing to 22 s.", "BoltzTraP2, band interpolation and Boltzmann transport (8 atoms, 5 bands, 572 irreducible k-points): 9 s on 4 vCPUs (Intel Xeon).", "Together these used 7.1 vCPU-minutes."]}}